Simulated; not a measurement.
{"series": "Permittivity and gap: perovskite BaTiO₃ with 1 M for Ba in 8 formula units, stress-free", "what_changes": "M", "about": "These values are gathered from the members' own records, and the series may have further members that aren't given here. A pair of members is compared in the methods that have both. The methods disagree on it if two put it in opposite orders, each by more than any stated margin, and it's otherwise too close to tell if one is within that margin. Signs are counted likewise. A percentage is null where the mean size is within the margin. Agreement between methods doesn't show that they're right.", "quantities": [{"quantity": "1000 over the mean static permittivity", "methods_and_checks": ["DFT in VASP at 0 K, in small ordered cells, from structures that the learned potential PET-MAD proposed. Each functional has its own relaxations. A ferroelectric cell's permittivity is that of one frozen domain. So a dopant or strain that makes it more polar can lower it here, and yet raise it at room temperature, by bringing the Curie point nearer. No such permittivity has a check against measurements. Of the checks against measurements that bear on such cells, r²SCAN+rVV10 passed 2 and missed 3, as the members' records say. It missed the check of changes with doping and alloying. A doped cell is one arrangement in one shape of cell, either of which can decide the sign of a change."]}, {"quantity": "the permittivity between fields of ±1 MV/cm along the most polarisable axis", "methods_and_checks": ["DFT in VASP at 0 K, in small ordered cells, from structures that the learned potential PET-MAD proposed. Each functional has its own relaxations. Of the checks against measurements that bear on such cells, r²SCAN+rVV10 passed none and missed 1, as the members' records say. A doped cell is one arrangement in one shape of cell, either of which can decide the sign of a change."], "agreement": {"margin": 7.1, "all methods": {"on_each_pair's_order": {"agree": 5, "disagree": 4, "too_close_to_tell": 1}}, "LDA against r²SCAN+rVV10": {"on_each_pair's_order": {"agree": 5, "disagree": 4, "too_close_to_tell": 1}, "mean_difference": 21.7, "mean_absolute_difference_as_percent_of_the_mean_size": 39.9}}}, {"quantity": "the gap, in eV", "methods_and_checks": ["DFT in VASP at 0 K, in small ordered cells, from structures that the learned potential PET-MAD proposed. Each functional has its own relaxations, but for the hybrids and any G₀W₀, which are on the r²SCAN+rVV10 structures. Of the checks against measurements that bear on such cells, HSE06 passed 1 and missed none, as the members' records say. A doped cell is one arrangement in one shape of cell, either of which can decide the sign of a change."], "agreement": {"margin": 0.02, "all methods": {"on_each_pair's_order": {"agree": 6, "disagree": 1, "too_close_to_tell": 3}}, "LDA against r²SCAN+rVV10": {"on_each_pair's_order": {"agree": 9, "disagree": 1}, "mean_difference": -0.472, "mean_absolute_difference_as_percent_of_the_mean_size": 19.7}, "HSE06 against r²SCAN+rVV10": {"on_each_pair's_order": {"agree": 9, "disagree": 0, "too_close_to_tell": 1}, "mean_difference": 1.14, "mean_absolute_difference_as_percent_of_the_mean_size": 47.6}, "dielectric-dependent hybrid against r²SCAN+rVV10": {"on_each_pair's_order": {"agree": 8, "disagree": 0, "too_close_to_tell": 2}, "mean_difference": 1.14, "mean_absolute_difference_as_percent_of_the_mean_size": 47.3}}}]}